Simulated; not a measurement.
{"kind": "a ferroelectric domain wall in a random alloy", "material": "Al₀.₂₅₀Ga₀.₇₅₀N", "phase": "wurtzite (P6₃mc), whose non-polar parent has flat hexagonal layers. That phase is assumed, and needn't be the stable one, nor switch in practice", "condition": "on its own relaxed lattice", "wall": "180° wall on (10-10), the zigzag inversion boundary IDB*", "method": "Plane-wave PAW DFT at 0 K, with no applied field and no zero-point energy, in the DFT code, whose builds are named with the runs below. The main method is r²SCAN+rVV10, on whose forces the structures were relaxed. The periodic cell has 216 sites and two walls, and is 25 Å long. It holds one random arrangement (number 2), with the guests spread evenly over the planes, and its lattice is the single domain's, relaxed in the host's shape. The wall's energy is the mean of four walls, from two cells in which the domains have changed places, so that the alloy's local preference for either domain cancels. One wall was then put at four places, 2.7 Å apart, which climbing elastic bands join, with the wall held flat, so that all the rows of atoms in one plane reverse together. A wall that moves row by row meets lower barriers. The learned potential PET-MAD proposed starts and steps. It relaxed 6 shaken copies of each single domain, 11 of each place of the wall and several starting paths for each band, and DFT tried the lowest. A copy of a single domain in which a row had reversed wasn't counted, though in a rich alloy one can be lower. The values in r²SCAN, PBEsol, LDA and HSE06 are single points on the main method's structures, stretched as each one's lattice of the pure host is, which tend to agree better than separate relaxations would. In a rich alloy the pure host's stretch leaves the other methods under stress. The DFT code's energies are on a shifted 2×2×1 k-mesh, at a cutoff of 540 eV (510 in HSE06). Its search for lower electronic states was on for each of those points, which were closed shells, without spin.", "numerical_checks": "One arrangement in a small cell is only a sample. Along one series of AlScN the wall's energy strayed from a smooth trend by up to about 20%. Barriers hold only for the cell that is named, since in AlN eight lone defects' effects on one changed by 100% of their mean size, on average, in a cell of twice the area.", "series": ["The 180° wall on (10-10), the zigzag inversion boundary IDB*, in AlN alloyed with Ga, in arrangement 2, changing the share of its Al that is replaced", "The 180° wall on (10-10), the zigzag inversion boundary IDB*, in AlN with about 75% of its Al replaced, in arrangement 2, changing the guests"], "lab_check": "No measured barrier or binding energy was found, nor any directly measured wall energy, so those are unchecked. The main method met five of six marks on walls' structure and gap, which were set beforehand. At GaN's (10-10) wall one domain's Ga layers lie 7.5 pm along c from the other's N layers, against a measured 8 ± 1 (7% less), and the wall expands by 4.7 pm, against 0 ± 4, which is the miss (1.7% of the planes' spacing; Labat et al., doi:10.1021/acsnano.5b03857). That plane is lower than (11-20), as is seen. The gap there is unchanged within 0.4%, where luminescence suggests a fall of 0.55% (arXiv:1607.04036). That met its mark only barely, so small changes of a gap shouldn't be trusted. In GaN with 31% Sc, the steps between facing columns are 2% larger for the metals, and 15% smaller for N, than those imaged in a film that its authors modelled at that share (arXiv:2312.08645).", "wall_energy_mJ_per_m2": {"r²SCAN+rVV10": 326, "r²SCAN": 310, "PBEsol": 307, "LDA": 329, "HSE06": 305}, "mean_barrier_of_the_three_steps_in_both_directions_mJ_per_m2": {"r²SCAN+rVV10": 584, "r²SCAN": 582, "PBEsol": 544, "LDA": 573, "HSE06": 584}, "agreement": "The methods agree on the sign of the wall's energy, and span 7% of the largest value. The methods agree on the sign of the mean barrier to one step of the wall, and span 7% of the largest value.", "frame": "The wall lies in the xy plane, with the domain A above it and B below, and a step moves it upwards, so that B grows. From the non-polar parent, A's cations are shifted against its anions towards +x, and B's towards −x, and at a 90° wall both towards +z as well. A row is a line of atoms along x.", "steps": [{"band": 1, "cations_in_the_rows_that_reverse": {"Ga": 9, "Al": 3}, "barrier_upwards_and_downwards_eV": {"r²SCAN+rVV10": [3.397, 3.447], "r²SCAN": [3.391, 3.439], "PBEsol": [3.188, 3.23], "LDA": [3.312, 3.345], "HSE06": [3.399, 3.44]}}, {"band": 2, "cations_in_the_rows_that_reverse": {"Ga": 9, "Al": 3}, "barrier_upwards_and_downwards_eV": {"r²SCAN+rVV10": [3.553, 3.547], "r²SCAN": [3.546, 3.54], "PBEsol": [3.331, 3.325], "LDA": [3.45, 3.445], "HSE06": [3.547, 3.541]}}, {"band": 3, "cations_in_the_rows_that_reverse": {"Ga": 9, "Al": 3}, "barrier_upwards_and_downwards_eV": {"r²SCAN+rVV10": [3.681, 3.622], "r²SCAN": [3.68, 3.623], "PBEsol": [3.445, 3.39], "LDA": [3.556, 3.514], "HSE06": [3.678, 3.63]}}], "in_r²SCAN+rVV10": {"lattice_Å": {"a": 3.157, "c": 5.13}, "shift_between_the_domains_as_a_share_of_the_pure_host's": 1.068, "wall's_area_in_the_cell_Å2": 97.2, "pure_host's_wall_energy_mJ_per_m2": 257, "bonds_and_charges": {"about": "An ion's neighbours are the counter-ions within 1.27 times the mean of its three shortest bonds.", "in_a_single_domain": {"Ga": {"ions_by_number_of_neighbours": {"4": 81}, "shortest_mean_longest_bond_Å": [1.931, 1.943, 1.961], "least_and_most_Bader_charge": [1.66, 1.67]}, "N": {"least_and_most_Bader_charge": [-2.28, -1.67]}, "Al": {"ions_by_number_of_neighbours": {"4": 27}, "shortest_mean_longest_bond_Å": [1.882, 1.893, 1.909], "least_and_most_Bader_charge": [2.5, 2.5]}}, "within_2.9_Å_of_the_walls": {"Ga": {"ions_by_number_of_neighbours": {"4": 36}, "shortest_mean_longest_bond_Å": [1.912, 1.938, 1.994], "least_and_most_Bader_charge": [1.66, 1.68]}, "N": {"least_and_most_Bader_charge": [-2.28, -1.67]}, "Al": {"ions_by_number_of_neighbours": {"4": 12}, "shortest_mean_longest_bond_Å": [1.864, 1.885, 1.921], "least_and_most_Bader_charge": [2.5, 2.5]}}}}, "gap_on_the_k-mesh,_which_misses_Γ,_in_a_single_domain_and_with_the_walls_eV": {"r²SCAN+rVV10": [3.72, 3.74], "HSE06": [4.59, 4.62]}, "structure_in_r²SCAN+rVV10": {"about": "The atoms within 2.9 Å of the plane where the domains were joined, in Å.", "cell": [[10.26, 0.0, 0.0], [0.0, 9.471, 0.0], [-0.018, 1.579, 24.694]], "atoms": ["Ga -0.358 6.315 -1.840", "N 2.825 6.276 -1.820", "Al -0.366 0.005 -1.833", "N 2.846 0.004 -1.836", "Ga -0.347 3.145 -1.820", "N 2.865 3.187 -1.812", "Ga 4.771 6.305 -1.835", "N 7.962 6.308 -1.897", "Ga 4.784 0.007 -1.833", "N 8.005 0.005 -1.899", "Al 4.756 3.155 -1.826", "N 7.984 3.156 -1.852", "Ga 2.214 7.886 -0.966", "N 0.227 7.928 -0.975", "Ga 2.223 1.587 -0.942", "N 0.230 1.535 -0.927", "Al 2.231 4.729 -0.945", "N 0.321 4.738 -0.977", "Ga 7.377 7.897 -0.978", "N 5.399 7.890 -0.954", "Ga 7.359 1.569 -0.971", "N 5.376 1.617 -0.969", "Ga 7.340 4.737 -0.982", "N 5.364 4.696 -0.970", "Ga 0.303 7.907 0.967", "N 2.278 7.891 0.965", "Al 0.337 1.570 0.962", "N 2.248 1.612 1.009", "Ga 0.350 4.725 0.965", "N 2.339 4.700 0.942", "Ga 5.471 7.894 0.975", "N 7.458 7.927 0.971", "Ga 5.451 1.585 0.970", "N 7.430 1.540 0.978", "Ga 5.438 4.722 0.967", "N 7.418 4.736 0.956", "Ga 2.896 9.474 1.849", "N -0.320 9.514 1.834", "Al 2.899 3.158 1.842", "N -0.271 3.122 1.824", "Ga 2.907 6.307 1.845", "N -0.282 6.303 1.854", "Al 8.050 9.473 1.840", "N 4.829 9.473 1.848", "Ga 8.051 3.151 1.831", "N 4.786 3.152 1.864", "Ga 8.038 6.315 1.851", "N 4.848 6.312 1.863"]}, "run_times": ["r²SCAN+rVV10 relaxation of the unit cell, with starts or steps proposed by the learned potential PET-MAD, and its Berry phases (4 atoms): 26 s on 8 vCPUs (AMD EPYC).", "r²SCAN+rVV10 relaxations and elastic bands of a clean wall in the DFT code, with starts or steps proposed by the learned potential PET-MAD (36 atoms): 259 s on 8 vCPUs (AMD EPYC).", "r²SCAN+rVV10 single points, with a search for lower electronic states (36 atoms): 39 s on 8 vCPUs (AMD EPYC).", "r²SCAN+rVV10 relaxations of the alloy's two single domains, in the DFT code, with starts or steps proposed by the learned potential PET-MAD (216 atoms): 190 s on 16 vCPUs (AMD EPYC).", "r²SCAN+rVV10 relaxations of the alloy with the wall at one place, in the DFT code, with starts or steps proposed by the learned potential PET-MAD, 5 runs (216 atoms): 245 to 294 s each on 16 vCPUs (AMD EPYC).", "r²SCAN+rVV10 elastic bands of one step of the wall, in the DFT code, with starts or steps proposed by the learned potential PET-MAD, 3 runs (216 atoms): 1,001 to 1,180 s each on 16 vCPUs (AMD EPYC).", "r²SCAN+rVV10 single points, with a search for lower electronic states (216 atoms): 495 s on 16 vCPUs (AMD EPYC).", "r²SCAN relaxation of the unit cell, with starts or steps proposed by the learned potential PET-MAD, and its Berry phases (4 atoms): 22 s on 8 vCPUs (AMD EPYC).", "r²SCAN single points, with a search for lower electronic states (216 atoms): 413 s on 16 vCPUs (AMD EPYC).", "PBEsol relaxation of the unit cell, with starts or steps proposed by the learned potential PET-MAD, and its Berry phases (4 atoms): 20 s on 8 vCPUs (AMD EPYC).", "PBEsol single points, with a search for lower electronic states (216 atoms): 308 s on 16 vCPUs (AMD EPYC).", "LDA relaxation of the unit cell, with starts or steps proposed by the learned potential PET-MAD, and its Berry phases (4 atoms): 17 s on 8 vCPUs (AMD EPYC).", "LDA single points, with a search for lower electronic states (216 atoms): 334 s on 16 vCPUs (AMD EPYC).", "HSE06 relaxation of the unit cell, with starts or steps proposed by the learned potential PET-MAD (4 atoms): 19 s on 8 vCPUs (AMD EPYC).", "HSE06 single points, with a search for lower electronic states (216 atoms): 188 s on one H200."]}